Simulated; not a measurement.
{"material": "amorphous Al₆₂Mg₂₃Na₁₅ oxide", "family": "silicate glasses and oxynitrides", "design": {"base": "Al", "second": "Na", "second_percent": 15, "third": "Mg", "third_percent": 23, "fourth": null, "fourth_percent": 0, "nitrogen": 0}, "nominal_atomic_percent": {"Al": 27.74, "Mg": 10.29, "Na": 6.71, "O": 55.26}, "method": "One cell of this glass, which learned potentials quenched from the melt and DFT then relaxed. One cell's values scatter about the glass's. Springs kept the hot anions from pairing. So fast a quench leaves more disorder than a real glass has, and the composition may really crystallise or unmix. VASP then calculated the cells in r²SCAN+rVV10 at one k-point, without spin. A cell counts as relaxed if no force is over 0.15 eV/Å. A learned potential proposes how the ions follow a strain or a field, and directions in which it slides are pinned. That can leave one cell's modulus a fifth too high. The moduli are Voigt's averages, an upper bound. Neighbours are counted within 1.32 times the cation's usual distance to its three nearest anions, and their means are over the cations. The mean bond length averages each kind of bond's median. The formation energy is from the elements' crystals and molecules, whose runs had their own cutoff and k-meshes, with no correction. The electrons' responses are plain r²SCAN's. The spectrum is of independent electrons on a finer mesh, with the empty bands raised by HSE06's shift. Tauc's line is fitted where α is 30,000 to 200,000 per cm, and no gap is given where it ends well below the cells' lowest transitions. The index is at 633 nm, from ε∞ in a finite field, with that spectrum's dispersion.", "check_against_measurements": {"summary": "Against measurements on dense films and bulk glasses of oxides and oxynitrides, this method's mean error, and its root-mean-square error in a change, were: density 1% low and 5% (45 cases); Young's modulus 18% low and 21% (29 cases); index 1% high and 3% (34 cases); dielectric constant κ 3% low and 37% (76 cases); Tauc gap 13% low and 23% (31 cases, and 1 with no value). Over amorphous materials of all sorts, they were 1% high and 2% for 50 bond lengths, and 1% high and 13% for 53 coordination numbers. No formation energy or thermal conductivity was compared.", "properties": {"density": {"bar": "met", "least_change_taken_as_resolved": "12%"}, "Young's modulus": {"bar": "missed, with an error in a change of 21% (23% among films), against a bar of 11% and 64% for predicting no change", "least_change_taken_as_resolved": "26%"}, "refractive index": {"bar": "missed, with an error in a change of 4.1% among films, against a bar of 3.5% and 19% for predicting no change", "least_change_taken_as_resolved": "7%"}, "dielectric constant κ": {"bar": "missed, with an error in a change of 37% (45% among films), against a bar of 15% and 90% for predicting no change", "least_change_taken_as_resolved": "45%"}, "Tauc gap": {"bar": "missed, with an error in a change of 23%, against a bar of 9% and 39% for predicting no change", "least_change_taken_as_resolved": "26%"}, "mean bond length": {"bar": "missed, with an error in a change of 2.7% among films, against a bar of 2% and 22% for predicting no change", "least_change_taken_as_resolved": "4%"}, "mean coordination number": {"bar": "missed, with an error in a change of 13% (15% among films), against a bar of 10% and 69% for predicting no change", "least_change_taken_as_resolved": "17%"}}}, "atoms_in_the_cell": {"Al": 27, "Mg": 10, "Na": 7, "O": 54}, "density_g_per_cm3": 2.864, "youngs_modulus_gpa": 115.989, "mean_coordination": 4.477, "mean_bond_length_angstrom": 1.96, "formation_energy_ev_per_atom": -3.03, "bulk_modulus_gpa": 89.185, "shear_modulus_gpa": 45.194, "failures": [], "structure_from_the_learned_potential": {"cubic_cell_side_angstrom": 10.502, "positions_angstrom": {"Al": [[0.775, 0.631, 2.878], [9.203, 6.178, 2.591], [2.756, 9.092, 3.291], [10.026, 5.085, 5.314], [1.21, 7.167, 7.132], [8.437, 3.808, 8.051], [8.064, 7.888, 0.6], [5.545, 8.934, 4.522], [6.475, 2.586, 3.974], [1.298, 2.675, 5.116], [10.013, 2.037, 10.004], [2.736, 10.03, 0.487], [3.891, 9.338, 7.382], [9.962, 1.394, 7.075], [8.238, 4.023, 0.55], [3.314, 6.408, 8.984], [9.329, 9.315, 6.87], [5.115, 4.143, 7.908], [4.051, 1.937, 6.169], [8.506, 0.283, 4.278], [0.991, 7.651, 1.076], [5.877, 5.763, 10.48], [0.253, 7.743, 4.399], [4.334, 1.366, 9.175], [3.692, 7.406, 1.092], [5.251, 2.921, 1.067], [2.07, 2.532, 0.686]], "Mg": [[6.252, 5.962, 2.926], [5.719, 8.823, 9.642], [7.787, 7.578, 4.952], [10.493, 9.238, 9.293], [1.617, 10.166, 6.026], [8.742, 0.313, 1.193], [8.233, 7.216, 8.241], [6.946, 4.877, 5.947], [9.68, 3.012, 2.82], [5.39, 7.053, 6.682]], "Na": [[5.769, 10.327, 1.932], [3.938, 4.884, 4.611], [7.422, 0.72, 9.279], [0.361, 5.404, 9.751], [6.584, 0.159, 6.621], [3.648, 1.574, 3.337], [1.988, 3.604, 8.021]], "O": [[3.015, 2.953, 5.172], [0.105, 7.236, 2.662], [2.302, 8.534, 7.088], [9.797, 7.606, 0.204], [4.217, 9.032, 0.561], [8.01, 9.23, 8.036], [8.931, 6.049, 4.308], [6.759, 3.689, 7.705], [6.416, 4.351, 4.079], [9.018, 4.49, 6.576], [10.168, 7.764, 7.807], [2.473, 6.592, 0.064], [6.497, 4.312, 0.807], [5.606, 1.944, 10.178], [1.973, 5.864, 8.024], [0.252, 3.843, 4.31], [0.917, 3.102, 9.977], [1.485, 8.974, 0.008], [9.109, 2.189, 8.424], [2.509, 7.691, 2.301], [0.195, 10.333, 7.483], [2.221, 10.39, 2.176], [10.021, 0.341, 10.262], [9.286, 4.654, 1.801], [8.701, 2.338, 0.714], [5.594, 1.872, 5.357], [0.863, 2.137, 1.968], [5.861, 7.218, 4.341], [7.296, 6.702, 6.661], [7.755, 6.965, 2.054], [8.699, 4.718, 9.513], [4.406, 7.712, 8.455], [7.122, 9.671, 4.254], [4.66, 5.173, 9.317], [4.334, 9.654, 3.556], [8.816, 0.545, 6.019], [5.057, 6.421, 1.379], [5.132, 8.926, 6.205], [2.874, 1.107, 10.226], [8.151, 1.98, 3.766], [0.672, 2.535, 6.713], [4.902, 10.321, 8.589], [4.871, 5.192, 6.564], [0.733, 6.426, 5.553], [6.959, 7.068, 9.885], [7.39, 9.514, 0.546], [3.533, 3.282, 1.225], [3.311, 0.409, 6.586], [4.121, 2.641, 7.883], [9.456, 8.622, 5.226], [5.674, 2.057, 2.504], [1.129, 1.037, 4.525], [1.534, 8.924, 4.471], [9.645, 10.48, 2.888]]}}, "structure_relaxed_by_dft": {"cubic_cell_side_angstrom": 10.5, "positions_angstrom": {"Al": [[0.773, 0.626, 2.879], [9.206, 6.184, 2.581], [2.757, 9.088, 3.3], [10.024, 5.084, 5.309], [1.203, 7.167, 7.139], [8.435, 3.807, 8.043], [8.06, 7.887, 0.595], [5.543, 8.934, 4.527], [6.477, 2.584, 3.969], [1.305, 2.677, 5.111], [10.012, 2.027, 9.993], [2.742, 10.03, 0.494], [3.893, 9.334, 7.39], [9.955, 1.402, 7.062], [8.243, 4.027, 0.546], [3.306, 6.403, 8.983], [9.317, 9.318, 6.866], [5.108, 4.142, 7.908], [4.058, 1.933, 6.166], [8.5, 0.288, 4.274], [0.99, 7.652, 1.072], [5.88, 5.756, 10.473], [0.25, 7.745, 4.399], [4.333, 1.367, 9.178], [3.69, 7.401, 1.093], [5.258, 2.922, 1.07], [2.068, 2.537, 0.691]], "Mg": [[6.251, 5.964, 2.921], [5.726, 8.828, 9.64], [7.784, 7.569, 4.955], [0.007, 9.238, 9.285], [1.622, 10.164, 6.034], [8.73, 0.316, 1.19], [8.227, 7.224, 8.232], [6.933, 4.872, 5.947], [9.688, 3.015, 2.811], [5.392, 7.047, 6.691]], "Na": [[5.759, 10.321, 1.933], [3.958, 4.88, 4.597], [7.42, 0.722, 9.271], [0.357, 5.391, 9.76], [6.583, 0.155, 6.623], [3.648, 1.572, 3.338], [1.996, 3.594, 8.027]], "O": [[3.022, 2.946, 5.166], [0.103, 7.256, 2.659], [2.296, 8.538, 7.112], [9.796, 7.608, 0.205], [4.221, 9.03, 0.569], [7.985, 9.23, 8.021], [8.935, 6.05, 4.297], [6.754, 3.7, 7.711], [6.409, 4.351, 4.074], [9.006, 4.472, 6.557], [10.161, 7.775, 7.808], [2.459, 6.592, 0.068], [6.502, 4.309, 0.804], [5.609, 1.938, 10.18], [1.962, 5.859, 8.027], [0.257, 3.843, 4.304], [0.915, 3.093, 9.975], [1.487, 8.98, 0.01], [9.105, 2.189, 8.416], [2.511, 7.693, 2.304], [0.189, 10.338, 7.474], [2.219, 10.382, 2.182], [9.996, 0.33, 10.246], [9.297, 4.66, 1.791], [8.702, 2.341, 0.707], [5.606, 1.877, 5.36], [0.861, 2.132, 1.968], [5.861, 7.216, 4.337], [7.296, 6.694, 6.657], [7.753, 6.963, 2.049], [8.702, 4.715, 9.505], [4.409, 7.706, 8.463], [7.12, 9.672, 4.259], [4.652, 5.167, 9.318], [4.331, 9.666, 3.572], [8.812, 0.549, 6.011], [5.057, 6.414, 1.371], [5.131, 8.915, 6.212], [2.876, 1.111, 10.232], [8.155, 1.986, 3.759], [0.68, 2.535, 6.709], [4.899, 10.318, 8.592], [4.864, 5.191, 6.564], [0.719, 6.431, 5.561], [6.956, 7.066, 9.881], [7.379, 9.512, 0.541], [3.538, 3.281, 1.229], [3.32, 0.404, 6.581], [4.128, 2.634, 7.881], [9.449, 8.619, 5.227], [5.678, 2.048, 2.503], [1.135, 1.035, 4.525], [1.538, 8.915, 4.487], [9.639, 10.474, 2.889]]}}, "run_times": ["melt and quench on the learned potential PET-MAD-S 1.6 (with VASP's single points, to correct its pressure), 6 runs (98 to 101 atoms): 5,617 to 5,772 s each on 4 vCPUs (AMD EPYC).", "r²SCAN+rVV10 relaxation in VASP, 6 runs (98 to 101 atoms): 350 to 676 s each on 16 vCPUs (AMD EPYC, Intel Xeon).", "r²SCAN response to a field in VASP, 4 runs (98 to 99 atoms): 545 to 1,144 s each on 16 vCPUs (AMD EPYC, Intel Xeon).", "r²SCAN+rVV10 force constants in VASP, 4 runs (98 to 99 atoms): 942 to 1,065 s each on 16 vCPUs (AMD EPYC).", "r²SCAN+rVV10 elastic constants in VASP, 6 runs (98 to 101 atoms): 1,039 to 1,966 s each on 16 vCPUs (AMD EPYC, Intel Xeon).", "HSE06 levels in VASP, 4 runs (98 to 99 atoms): 106 to 150 s each on 16 vCPUs (AMD EPYC, Intel Xeon).", "r²SCAN optical spectrum in VASP, 4 runs (98 to 99 atoms): 260 to 579 s each on 16 vCPUs (AMD EPYC)."]}